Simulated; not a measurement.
{"formula": "RbCaCeCl6", "space_group": "P-31c", "property": "effective masses", "method": {"name": "r²SCAN+U without spin–orbit coupling or phonons, as the bare bands' conductivity masses, averaged over each edge's carriers at 300 K", "program": "The DFT code and BoltzTraP2 26.3.1"}, "notes": ["A carrier's mass is the harmonic mean over directions.", "The distance to the next band is the least at one k-point, among the states within 0.1 eV of the edge.", "A density-of-states mass is that of one band with both spins which would hold as many carriers.", "Spin–orbit coupling splits a degenerate valence top, and can make the holes' density-of-states mass lighter.", "The moments are held in their order, which a real crystal may have lost at 300 K. Another order, even of nearly the same energy, can halve or double a heavy mass.", "Values are capped at 50 mₑ. A heavier mass is only rough, and the interpolation's noise can make it far too light.", "These masses can depend strongly on the U, and with the same U two codes differed by a quarter in one of our tests. Real carriers in such a crystal may hop as small polarons, which are left out.", "The remaining notes are on the crystal's structure and ground state.", "In our tests on UO₂, CeO₂ and CeF₃, the gap in r²SCAN+U was about 1 to 3 eV too narrow (against the measured gaps in Chen and Kaltsoyannis, J. Phys. Chem. C 126, 11426, 2022; Lukens et al., Chemical Science, 2023; and Itoh et al., Journal of Luminescence, 2009).", "r²SCAN+U can choose the wrong magnetic order, or give one to a crystal that really has none."], "caution": "Some of these results are doubtful; see the notes after them.", "structure": {"cell": {"a": 7.254, "c": 13.885}, "sites": [["Rb", "2b", 0, 0, 0], ["Ca", "2c", "1/3", "2/3", 0.25], ["Ce", "2d", "2/3", "1/3", 0.25], ["Cl", "12i", 0.0034, 0.3734, 0.1394]], "relaxed_in": "r²SCAN+U (U = 1 eV on Ce)", "starting_structure": "a calculated one from the Alexandria database"}, "values": {"electron_mass_mₑ": "over 50", "electron_masses_by_direction_mₑ": {"in the ab plane": "over 50", "along c": "over 50"}, "electron_density_of_states_mass_mₑ": 36, "effective_density_of_conduction_states_at_300_K_per_cm3": 5.4e+21, "conduction_bottom_at": "M", "distance_to_the_next_conduction_band_of_its_spin_eV": 0.0, "distance_to_the_conduction_bottom_of_the_other_spin_eV": 0.83, "hole_mass_mₑ": "over 50", "hole_masses_by_direction_mₑ": {"in the ab plane": "over 50", "along c": "over 50"}, "hole_density_of_states_mass_mₑ": 25, "effective_density_of_valence_states_at_300_K_per_cm3": 3.1e+21, "valence_top_at": "M", "distance_to_the_next_valence_band_of_its_spin_eV": 0.0, "distance_to_the_valence_top_of_the_other_spin_eV": 2.27}, "ground_state": {"method": "r²SCAN+U", "program": "dft", "energy_above_hull_meV_per_atom": 29, "magnetic_order": "ferromagnetic", "kind_of_order_is_decided_in_this_method": false}, "notes_on_the_results": {"notes": ["Electrons, whose edge lies at M: 590 mₑ in the ab plane and 11000 along c, with a harmonic mean of 860. Their density-of-states mass, that of one band with both spins which would hold as many carriers as all their valleys do, is 35.8 mₑ. Two bands of one spin meet at the edge, to within 5 meV. The other spin's edge lies about 0.83 eV higher.", "Holes, whose edge lies at M: 31000 mₑ in the ab plane and over 100000 along c, with a harmonic mean of 42000. Their density-of-states mass, that of one band with both spins which would hold as many carriers as all their valleys do, is 24.6 mₑ. Two bands of one spin meet at the edge, to within 5 meV. The other spin's edge lies about 2.27 eV lower.", "The gap of these bands, 2.16 eV, is well under HSE06's, 4.85, so their edges may be other states than the real ones, or have other shapes.", "The conduction band may be cerium's 4f, which r²SCAN misplaces.", "A check of the slopes at some points suggests that the interpolation makes the holes about 12% too heavy.", "The remaining notes are on the crystal's structure and ground state.", "The magnetic order is undecided, since the lowest states are too close to rank with confidence. The spins lie 7.3 Å or more apart and hardly couple, so they would be paramagnetic at all but the lowest temperatures."], "on_the_method": {"known_error": "We have no test on magnets or on bands as narrow as its electrons' and holes', whose masses depend strongly on the functional and the U, and whose real carriers often hop as small polarons."}}, "run_times": {"this_property": ["r²SCAN+U single point with band energies, 5 runs (18 atoms, 75 k-points, spin-polarised): from 14 s (bands at 2 k-points) to 3.4 min (bands at 320 k-points) on 16 vCPUs, summing to 6.3 min.", "BoltzTraP2, band interpolation and Boltzmann transport (18 atoms, 8 bands, 17 irreducible k-points): 3 s on 4 vCPUs (Intel Xeon).", "Together these used 1.7 vCPU-hours."]}}